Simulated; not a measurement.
{"formula": "VB3", "space_group": "R-3m", "property": "Bader charges", "method": {"name": "r²SCAN, with Bader's analysis of the density", "program": "our DFT code", "known_error": "In our tests on over 100 crystals, our DFT code's and VASP's mean charges of an element differed by 0.01 e in the median, and by about 0.3 e at most, in perchlorates, where our DFT code's match a calculation with all the electrons."}, "notes": ["Sites are numbered by element in the order of the structure's list, and are given only where an element's atoms differ by 0.05 e or more.", "A Bader charge is not an oxidation state: in a salt it's usually smaller, and in an alloy it also counts how the atoms share the space.", "Our own script averages the atoms' charges, and gives any maximum of the density on a bond between two like atoms of a non-metal or metalloid to those atoms.", "Electrons between the atoms, as in an electride, count as an atom's unless the density has a maximum there."], "caution": "The crystal's structure or ground state is in some doubt; see the notes after the results.", "structure": {"cell": {"a": 2.934, "c": 24.955}, "sites": [["V", "6c", 0, 0, 0.0603], ["B", "6c", 0, 0, 0.1461], ["B", "6c", 0, 0, 0.215], ["B", "6c", 0, 0, 0.334]], "relaxed_in": "r²SCAN", "starting_structure": "a calculated one from the Open Quantum Materials Database"}, "values": {"mean_charges_e": {"V": 1.28, "B": -0.43}, "charges_of_unlike_sites_e": {"B1": -0.05, "B2": -0.53, "B3": -0.7}, "mean_basin_volumes_Å3": {"V": 8.3, "B": 7.6}}, "ground_state": {"method": "r²SCAN", "program": "our DFT code", "energy_above_hull_meV_per_atom": 51, "magnetic_order": "none"}, "notes_on_the_results": {"notes": ["The remaining notes are on the crystal's structure and ground state.", "Another structure of this formula, one from OQMD in space group C2/m, lies 16 meV per atom below the crystal."]}, "run_times": {"this_property": ["Our DFT code, r²SCAN single point with Bader charges (8 atoms, 1,568 k-points): 22 s on 4 vCPUs (AMD EPYC)."]}}